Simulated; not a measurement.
{"material": "monolayer SnSe₂ on WSi₂(110)", "family": "contacts to monolayer semiconductors", "design": {"channel": "SnSe2", "contact": "WSi2", "face": null}, "system": "monolayer SnSe₂ on WSi₂(110)", "channel": "SnSe₂", "contact": "WSi₂", "contact_structure": "C11b", "contact_face": "(110)", "method": "One unstrained sheet on a slab of the contact, relaxed in r²SCAN+rVV10 by our DFT code, with 0.1 eV of Gaussian smearing, from a structure that the learned potential PET-MAD had chosen and relaxed. The free sheet's HSE06 band edges, with spin–orbit shifts from r²SCAN in VASP, are placed by the electrostatic potential at the sheet's innermost atoms. The values are the cells' weighted mean.", "check_against_measurements": {"summary": "Against published spectra of 18 monolayers on clean conductors (such as those of Bruix et al.), hole barriers were 0.20 eV off (root mean square, and 0.64 at worst), and the change from one channel to another 0.13 eV off, while three monolayer transistors' electron barriers (Xing et al. and Liu et al.) were 0.16 to 0.63 eV under the calculated ones. The change from one contact to another is much less sure: in those spectra it was 0.23 eV off, no better than predicting no change (0.20), and in devices, mostly of thicker flakes that were calculated as one sheet, it was 0.34 eV off against 0.42, a gain that rests on one laboratory's series, with only 5 of 14 large calculated changes measured at half their size or more. One more measured contact gave no result, as its relaxation didn't settle. A later comparison, with one spectrum each of MoSSe, WSSe, PtTe₂, phosphorene, arsenene and PbI₂ (such as that of Sakano et al.), was worse: their hole barriers were 0.38 eV off (0.73 for phosphorene), and a change of channel 0.41 eV, against 0.73 for predicting none. Beyond those, only the dichalcogenides of Mo and W, PtSe₂, InSe and GaSe were compared. The other properties, the metallic compounds and most of the other contacts weren't.", "properties": {"electron barrier": {"bar": "missed, with an error of 0.23 eV in a change of contact in spectra, against 0.20 for predicting no change, though it met the bar in devices and, over all the spectra, for a change of channel", "least_change_taken_as_resolved": "0.45 eV"}, "hole barrier": {"bar": "missed, with an error of 0.23 eV in a change of contact in spectra, against 0.20 for predicting no change, though it met the bar in devices and, over all the spectra, for a change of channel", "least_change_taken_as_resolved": "0.45 eV"}}, "failed": {"a barrier's change between two contacts, against spectra": "an error in a change of 0.23 eV, against a bar of 0.40 and 0.20 for predicting no change, though it beat that against devices"}}, "limits": "This is an ideal, clean and static contact to an undoped sheet, unlike a metal that is evaporated straight onto one. The free sheet's edges are moved rigidly, which leaves out the contact's screening of the gap and the mixing of their states. Barriers read from transistors can be far lower. Only pure Fe, Co and Ni have spin, and no charge density wave is looked for, though a contact's free top layer can relax into one. The sheet can shift one thin slab's work function by up to about 0.3 eV.", "caution": "Some of these results are doubtful; see the notes after them.", "definitions": "The electron barrier is the sheet's conduction edge less the Fermi level, and the hole barrier the Fermi level less its valence edge. The spacing is between the two facing planes of atoms. The work of separation parts the two without letting either relax.", "free_sheet": {"structure": "1T", "lattice_A": [3.816, 3.816], "ionisation_energy_eV": 6.482, "electron_affinity_eV": 5.047}, "values": {"electron_barrier_eV": -0.152, "hole_barrier_eV": 1.587, "work_function_of_slab_underside_eV": 4.279, "vacuum_level_change_on_adding_sheet_eV": 0.559, "rigid_work_of_separation_J_per_m2": 1.594, "spacing_between_outer_planes_A": 2.456}, "cells": [{"contact_thickness": "4 planes", "contact_strains": [-0.021, -0.028], "area_A2": 50.45, "weight": 0.5, "values": {"electron_barrier_eV": -0.145, "hole_barrier_eV": 1.58, "work_function_of_slab_underside_eV": 4.29, "vacuum_level_change_on_adding_sheet_eV": 0.554, "rigid_work_of_separation_J_per_m2": 1.578, "spacing_between_outer_planes_A": 2.459}, "largest_force_eV_per_A": 0.029, "structure_from_learned_potential": {"cell_A": [[7.632, 0.0, 0.0], [-3.816, 6.61, 0.0], [0.0, 0.0, 26.768]], "symbols": ["Sn", "Se", "Se", "Sn", "Se", "Se", "Sn", "Se", "Se", "Sn", "Se", "Se", "W", "W", "W", "Si", "Si", "Si", "Si", "Si", "Si", "W", "W", "W", "Si", "Si", "Si", "Si", "Si", "Si", "W", "W", "W", "Si", "Si", "Si", "Si", "Si", "Si", "W", "W", "W", "Si", "Si", "Si", "Si", "Si", "Si"], "positions_A": [[-0.498, 1.003, 18.322], [-0.78, 3.232, 19.735], [1.268, 2.208, 16.628], [-2.532, 4.371, 17.859], [-2.388, 6.469, 19.73], [-0.404, 5.283, 16.315], [3.197, 1.202, 18.279], [3.227, 3.44, 19.721], [4.803, 2.085, 16.289], [1.166, 4.329, 18.305], [1.289, 6.585, 19.768], [3.258, 5.799, 16.303], [-0.026, -0.029, 13.889], [3.854, 2.206, 13.887], [-0.017, 4.441, 13.894], [-2.541, 4.405, 13.877], [1.274, 6.61, 13.867], [1.283, 2.185, 14.058], [6.416, 2.226, 13.938], [2.509, 4.366, 13.94], [2.511, 0.05, 13.944], [1.908, 5.508, 11.625], [1.908, 1.102, 11.625], [-1.908, 3.305, 11.625], [3.186, 3.296, 11.65], [-0.631, 5.499, 11.65], [-0.631, 1.092, 11.65], [4.447, 1.111, 11.65], [0.631, 3.314, 11.65], [-3.186, 5.518, 11.65], [0.0, 4.407, 9.404], [0.0, 0.0, 9.404], [3.816, 2.203, 9.404], [1.278, 2.194, 9.337], [5.094, 4.397, 9.337], [1.278, 6.6, 9.337], [2.539, 0.009, 9.337], [6.355, 2.213, 9.337], [2.539, 4.416, 9.337], [-1.908, 3.305, 7.178], [1.908, 5.508, 7.178], [1.908, 1.102, 7.178], [7.002, 1.092, 7.0], [3.186, 3.296, 7.0], [-0.631, 5.499, 7.0], [4.447, 5.518, 7.0], [4.447, 1.111, 7.0], [0.631, 3.314, 7.0]]}, "structure_after_dft": {"cell_A": [[7.632, 0.0, 0.0], [-3.816, 6.61, 0.0], [0.0, 0.0, 26.768]], "symbols": ["Sn", "Se", "Se", "Sn", "Se", "Se", "Sn", "Se", "Se", "Sn", "Se", "Se", "W", "W", "W", "Si", "Si", "Si", "Si", "Si", "Si", "W", "W", "W", "Si", "Si", "Si", "Si", "Si", "Si", "W", "W", "W", "Si", "Si", "Si", "Si", "Si", "Si", "W", "W", "W", "Si", "Si", "Si", "Si", "Si", "Si"], "positions_A": [[-0.579, 1.042, 18.305], [-0.787, 3.3, 19.712], [1.26, 2.254, 16.629], [-2.533, 4.428, 17.86], [-2.444, 6.518, 19.706], [-0.41, 5.381, 16.342], [3.211, 1.21, 18.287], [3.232, 3.446, 19.715], [4.87, 2.121, 16.306], [1.184, 4.405, 18.327], [1.263, 6.621, 19.839], [3.22, 5.764, 16.297], [-0.01, -0.014, 13.879], [3.849, 2.207, 13.877], [-0.011, 4.445, 13.897], [-2.535, 4.41, 13.856], [1.275, 6.618, 13.86], [1.29, 2.186, 14.2], [6.416, 2.233, 13.942], [2.514, 4.374, 13.94], [2.52, 0.055, 13.957], [1.908, 5.508, 11.631], [1.908, 1.102, 11.631], [-1.908, 3.305, 11.631], [3.186, 3.296, 11.648], [-0.631, 5.499, 11.648], [-0.631, 1.092, 11.648], [4.447, 1.111, 11.648], [0.631, 3.314, 11.648], [-3.186, 5.518, 11.648], [0.0, 4.407, 9.378], [0.0, 0.0, 9.378], [3.816, 2.203, 9.378], [1.278, 2.194, 9.336], [5.094, 4.397, 9.336], [1.278, 6.6, 9.336], [2.539, 0.009, 9.336], [6.355, 2.213, 9.336], [2.539, 4.416, 9.336], [-1.908, 3.305, 7.179], [1.908, 5.508, 7.179], [1.908, 1.102, 7.179], [7.002, 1.092, 7.021], [3.186, 3.296, 7.021], [-0.631, 5.499, 7.021], [4.447, 5.518, 7.021], [4.447, 1.111, 7.021], [0.631, 3.314, 7.021]]}}, {"contact_thickness": "5 planes", "contact_strains": [-0.021, -0.028], "area_A2": 50.45, "weight": 0.5, "values": {"electron_barrier_eV": -0.158, "hole_barrier_eV": 1.593, "work_function_of_slab_underside_eV": 4.268, "vacuum_level_change_on_adding_sheet_eV": 0.563, "rigid_work_of_separation_J_per_m2": 1.609, "spacing_between_outer_planes_A": 2.454}, "largest_force_eV_per_A": 0.029, "structure_from_learned_potential": {"cell_A": [[7.632, 0.0, 0.0], [-3.816, 6.61, 0.0], [0.0, 0.0, 29.061]], "symbols": ["Sn", "Se", "Se", "Sn", "Se", "Se", "Sn", "Se", "Se", "Sn", "Se", "Se", "W", "W", "W", "Si", "Si", "Si", "Si", "Si", "Si", "W", "W", "W", "Si", "Si", "Si", "Si", "Si", "Si", "W", "W", "W", "Si", "Si", "Si", "Si", "Si", "Si", "W", "W", "W", "Si", "Si", "Si", "Si", "Si", "Si", "W", "W", "W", "Si", "Si", "Si", "Si", "Si", "Si"], "positions_A": [[1.143, -0.085, 20.608], [1.267, 2.174, 22.061], [3.252, 1.383, 18.579], [-0.632, 3.408, 20.572], [-0.604, 5.646, 22.011], [0.978, 4.291, 18.579], [5.089, -0.027, 20.151], [5.22, 2.074, 22.018], [7.227, 0.873, 18.601], [3.288, 3.203, 20.597], [3.011, 5.429, 22.026], [5.075, 4.412, 18.921], [-0.016, 0.033, 16.171], [3.791, 2.174, 16.165], [0.038, 4.409, 16.165], [-2.532, 4.386, 16.362], [1.277, 6.606, 16.168], [1.274, 2.201, 16.16], [6.327, 2.255, 16.236], [2.598, 4.43, 16.234], [2.508, -0.04, 16.238], [1.908, 5.508, 13.901], [1.908, 1.102, 13.901], [-1.908, 3.305, 13.901], [3.186, 3.296, 13.942], [-0.631, 5.499, 13.942], [-0.631, 1.092, 13.942], [4.447, 1.111, 13.942], [0.631, 3.314, 13.942], [-3.186, 5.518, 13.942], [0.0, 4.407, 11.658], [0.0, 0.0, 11.658], [3.816, 2.203, 11.658], [1.278, 2.194, 11.642], [5.094, 4.397, 11.642], [1.278, 6.6, 11.642], [2.539, 0.009, 11.642], [6.355, 2.213, 11.642], [2.539, 4.416, 11.642], [-1.908, 3.305, 9.416], [1.908, 5.508, 9.416], [1.908, 1.102, 9.416], [7.002, 1.092, 9.344], [3.186, 3.296, 9.344], [-0.631, 5.499, 9.344], [4.447, 5.518, 9.344], [4.447, 1.111, 9.344], [0.631, 3.314, 9.344], [3.816, 2.203, 7.188], [0.0, 4.407, 7.188], [0.0, 0.0, 7.188], [1.278, 6.6, 7.0], [1.278, 2.194, 7.0], [-2.539, 4.397, 7.0], [2.539, 4.416, 7.0], [2.539, 0.009, 7.0], [6.355, 2.213, 7.0]]}, "structure_after_dft": {"cell_A": [[7.632, 0.0, 0.0], [-3.816, 6.61, 0.0], [0.0, 0.0, 29.061]], "symbols": ["Sn", "Se", "Se", "Sn", "Se", "Se", "Sn", "Se", "Se", "Sn", "Se", "Se", "W", "W", "W", "Si", "Si", "Si", "Si", "Si", "Si", "W", "W", "W", "Si", "Si", "Si", "Si", "Si", "Si", "W", "W", "W", "Si", "Si", "Si", "Si", "Si", "Si", "W", "W", "W", "Si", "Si", "Si", "Si", "Si", "Si", "W", "W", "W", "Si", "Si", "Si", "Si", "Si", "Si"], "positions_A": [[1.185, -0.003, 20.614], [1.269, 2.212, 22.123], [3.218, 1.359, 18.59], [-0.603, 3.408, 20.571], [-0.58, 5.648, 21.995], [1.061, 4.324, 18.594], [5.099, 0.023, 20.14], [5.183, 2.11, 21.988], [7.223, 0.978, 18.63], [3.238, 3.252, 20.588], [3.028, 5.508, 21.998], [5.083, 4.46, 18.908], [-0.012, 0.038, 16.189], [3.804, 2.19, 16.171], [0.032, 4.412, 16.166], [-2.528, 4.392, 16.492], [1.282, 6.614, 16.147], [1.274, 2.21, 16.154], [6.334, 2.259, 16.251], [2.598, 4.434, 16.238], [2.515, -0.031, 16.232], [1.908, 5.508, 13.919], [1.908, 1.102, 13.919], [-1.908, 3.305, 13.919], [3.186, 3.296, 13.944], [-0.631, 5.499, 13.944], [-0.631, 1.092, 13.944], [4.447, 1.111, 13.944], [0.631, 3.314, 13.944], [-3.186, 5.518, 13.944], [0.0, 4.407, 11.648], [0.0, 0.0, 11.648], [3.816, 2.203, 11.648], [1.278, 2.194, 11.646], [5.094, 4.397, 11.646], [1.278, 6.6, 11.646], [2.539, 0.009, 11.646], [6.355, 2.213, 11.646], [2.539, 4.416, 11.646], [-1.908, 3.305, 9.385], [1.908, 5.508, 9.385], [1.908, 1.102, 9.385], [7.002, 1.092, 9.344], [3.186, 3.296, 9.344], [-0.631, 5.499, 9.344], [4.447, 5.518, 9.344], [4.447, 1.111, 9.344], [0.631, 3.314, 9.344], [3.816, 2.203, 7.185], [0.0, 4.407, 7.185], [0.0, 0.0, 7.185], [1.278, 6.6, 7.034], [1.278, 2.194, 7.034], [-2.539, 4.397, 7.034], [2.539, 4.416, 7.034], [2.539, 0.009, 7.034], [6.355, 2.213, 7.034]]}}], "notes_on_the_results": {"notes": ["in the slab's own method the sheet's conduction edge lies at −0.34 eV from the Fermi level, so with 0.1 eV of smearing electrons enter that band and hold the Fermi level there; the electron barrier uses HSE06's edge with its spin–orbit shift, which lies at +0.19 eV from that one", "a bond in the sheet has changed by over 10%, so the barriers only say where the free sheet's edges would lie"]}, "run_times": ["starting structure from the learned potential PET-MAD, 2 runs (48 to 57 atoms): 42 to 50 s each on 16 vCPUs (AMD EPYC, Intel Xeon).", "r²SCAN+rVV10 relaxation in our DFT code, 2 runs (48 to 57 atoms): 193 to 194 s each on 16 vCPUs (AMD EPYC).", "r²SCAN+rVV10 single point in our DFT code, 2 runs (48 to 57 atoms): 127 to 160 s each on 16 vCPUs (Intel Xeon).", "r²SCAN+rVV10 single points on the whole and its two parts in our DFT code, 2 runs (48 to 57 atoms): 178 to 207 s each on 16 vCPUs (AMD EPYC)."]}